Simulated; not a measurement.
{"formula": "Cs2TcIBr5", "space_group": "I4mm", "property": "magnetic ground state among collinear orders", "method": {"name": "r²SCAN+rVV10", "program": "dft", "known_error": "On insulators without a U in our tests, it told rightly whether a magnet has a net moment or is an antiferromagnet in 124 of 135, missed measured ordered moments by 0.4 μB on average, and gave an order to 9 of 22 that really have none. Its competing phases and elements may have used any of our builds. Put on one zero, their energies agreed within 0.13 meV per atom in nine of ten, but about one magnetic run in fifty ended in another state."}, "notes": ["The moments are spins alone, and a site's is that within a sphere whose radius is about 0.4 of its atom's shortest bond. That holds only a third to three quarters of a 4d or 5d ion's spin.", "A label such as Br1 counts that element's sites, in the structure's order.", "The values with spin–orbit coupling rest on a further run, with no atom moved and the spins started along c. All the others leave it out.", "Without a U, the gap in r²SCAN+rVV10 of a compound with moments on an open d shell can be several times too narrow.", "With spin–orbit coupling a gap in r²SCAN+rVV10 is usually too narrow, so it needn't be nearer the real one than the gap without."], "caution": "Some of these results are doubtful; see the notes after them.", "structure": {"cell": {"a": 7.685, "c": 10.621}, "sites": [["Cs", "4b", 0, 0.5, 0], ["Tc", "2a", 0, 0, 0.2507], ["I", "2a", 0, 0, -0.0058], ["Br", "2a", 0, 0, 0.4899], ["Br", "8c", 0.2325, 0.2325, 0.2495]], "relaxed_in": "r²SCAN+rVV10", "starting_structure": "a calculated one from the Alexandria database"}, "values": {"magnetic_order": "antiferromagnetic", "kind_of_order_is_decided_in_this_method": true, "net_moment_μB_per_formula_unit": 0.0, "site_moments_μB": {"Tc": [2.22, -2.22], "Br1": [0.03, -0.03], "Br2": [0.03, -0.03]}, "with_spin_orbit": {"sizes_of_spin_moments_μB": {"Tc": 2.21}}, "without_it_on_the_same_k_points": {"sizes_of_spin_moments_μB": {"Tc": 2.22}}, "list_of_orders": [{"order": "the ground state's order (spins opposed in all of the Tc–Tc pairs at 7.60 Å)", "energy_meV_per_magnetic_atom": -10.2}, {"order": "spins opposed in half of the Tc–Tc pairs at 7.60 Å", "energy_meV_per_magnetic_atom": -7.8}, {"order": "parallel spins", "energy_meV_per_magnetic_atom": 0}, {"order": "no moments", "energy_meV_per_magnetic_atom": 1517}]}, "ground_state": {"method": "r²SCAN+rVV10", "program": "dft", "energy_above_hull_meV_per_atom": 6}, "notes_on_the_results": {"notes": ["By their coarse meshes of k-points, the list's energies can be several meV off.", "Spins are opposed in all of the Tc–Tc pairs at 7.60 Å and in none at 7.68 Å. The spins form alternating (001) layers, 5.3 Å apart. With its spins parallel, the net moment is 3.00 μB per formula unit, which counts the spin outside the spheres too.", "This is the lowest state found from four collinear starts. The list's distances and energies, per Tc, are from rougher runs with fewer k-points, on the structure relaxed from parallel spins. With the full k-points, and relaxed only where that promised a gain, this state lies 10.2 meV per Tc below parallel spins. Relaxing this order promised next to no gain, so its structure is the one to which the parallel start relaxed. In the list, the state at +1517 is a metal."]}}